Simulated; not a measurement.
{"formula": "RbNa7Co2O6", "space_group": "C2/m", "property": "orbital make-up of the electronic states", "method": {"name": "r²SCAN+U (U = 2.3 eV on Co), with Löwdin's projections of the states", "program": "our DFT code", "known_error": "In our tests on eleven compounds of Cr to Ni, VASP's U, which acts on other orbitals than our DFT code's, gave the d states 1 to 9 points more of the valence edge, in one made the lowest empty state another band's, and moved the d states' centre up by up to 0.4 eV and the anion's p down by up to 0.6 in the five where those were compared, while another choice of orbitals often changes a share by 10 to 60% of itself."}, "notes": ["Our DFT code projects the states on free atoms' orbitals, made orthogonal by Löwdin's method, and our own script averages over energy, so counts and shares are approximate.", "A shell's centre is the mean energy of the middle 80% of its filled states, over all its element's atoms, and its marks are the means around their 10% and 90% points. Its count includes its share of the bonds, so a formally empty shell has one too.", "What a shell has below the lowest energy that is counted, as in the 2s bands of N, O and F, is left out, so its count can be short.", "Energies are from the valence-band top, and states are counted down to −12 eV, or −17 for Rb 4p. A shell may have gaps between its marks, so its centre is a mean and needn't be a level. Weight in a distant band can pull a mark far out, and the centre too.", "The U lowers the filled states of the shell that it acts on and raises the empty ones, so these figures depend on its size.", "The shares of the highest filled and the lowest empty state are means over any states that are degenerate with them. Those within 0.3 eV can differ, since a flatter band nearby can outweigh that state.", "These states are calculated without spin–orbit coupling, which would split Rb 4p.", "The remaining notes are on the crystal's structure and ground state.", "In our tests on oxides, the gap in r²SCAN with a U missed measured ones by 0.5 eV on average, and was about as often too wide as too narrow.", "r²SCAN+U can choose the wrong magnetic order, or give one to a crystal that really has none."], "caution": "Some of these results are doubtful; see the notes after them.", "values": {"filled_shells": {"Rb 4p": {"electrons_per_atom": 5.9, "centre_eV": -11.82, "lower_mark_eV": -12.0, "upper_mark_eV": -11.7}, "Co 3d": {"electrons_per_atom": 7.2, "centre_eV": -3.06, "lower_mark_eV": -5.3, "upper_mark_eV": -0.3}, "O 2p": {"electrons_per_atom": 5.3, "centre_eV": -2.19, "lower_mark_eV": -3.9, "upper_mark_eV": -0.6}}, "shares_within_0.3_eV_of_the_valence_band_top_percent": {"O 2p": 55, "Co 3d": 41, "the rest": 4}, "shares_within_0.3_eV_of_the_conduction_band_bottom_percent": {"Co 3d": 14, "O 2p": 7, "the rest": 78}, "shares_of_the_highest_filled_state_percent": {"O 2p": 50, "Co 3d": 48, "the rest": 2}, "shares_of_the_lowest_empty_state_percent": {"Co 3d": 15, "O 2p": 4, "the rest": 81}}, "structure": {"cell": {"a": 10.708, "b": 4.357, "c": 10.724, "beta": 91.92}, "sites": [["Rb", "2a", 0, 0, 0], ["Na", "2d", 0, 0.5, 0.5], ["Na", "4i", 0.1439, 0, 0.7189], ["Na", "4i", 0.2361, 0, 0.4063], ["Na", "4i", 0.2743, 0, 0.1055], ["Co", "4i", 0.4136, 0, 0.7605], ["O", "4i", 0.3156, 0, 0.8968], ["O", "4i", 0.3236, 0, 0.6045], ["O", "4i", 0.4163, 0, 0.2734]], "relaxed_in": "r²SCAN+U (U = 2.3 eV on Co)", "starting_structure": "a measured one from the Crystallography Open Database"}, "ground_state": {"method": "r²SCAN+U", "program": "our DFT code", "energy_above_hull_meV_per_atom": 0, "magnetic_order": "antiferromagnetic"}, "notes_on_the_results": {"notes": ["The highest energy at which Rb 4p holds most of the states is −11.59 eV, and the next band begins 6.20 eV above that.", "The rest of the states lies in shells that aren't named, such as most elements' outer s, or in no orbital, as between the atoms. At the conduction-band bottom it is so large that the named shells are a poor description. Most metals' empty p shells aren't projected on, so their neighbours' counts and shares take in part of that weight.", "The remaining notes are on the crystal's structure and ground state.", "The electrons with a U may settle in several states, and this is the lowest that a search found in this cell."]}, "run_times": {"this_property": ["Our DFT code, r²SCAN+U single point with density of states (32 atoms, 60 k-points, 528-point k-mesh for the density of states, spin-polarised): 9.2 min on 16 vCPUs (Intel Xeon)."]}}